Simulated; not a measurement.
{"formula": "Zr2TiRh4As4", "space_group": "Pm", "property": "electric field gradients and quadrupole couplings", "method": {"name": "r²SCAN", "program": "dft", "known_error": "In our tests on 74 crystals, 83 quadrupole couplings of various elements lay typically 10% from the measured ones, and within 25% four times in five, though small ones can be far off."}, "notes": ["The gradients are for atoms at rest. Vzz is the tensor's principal value of largest size. A coupling is the size of eQVzz/h, for the isotope's tabulated quadrupole moment Q (Stone, IAEA, INDC(NDS)-0833, 2021). A site's number counts its element's sites in the structure's order."], "caution": "Some of these results are doubtful; see the notes after them.", "structure": {"cell": {"a": 6.355, "b": 3.938, "c": 7.461, "beta": 90.74}, "sites": [["Zr", "1a", 0, 0, 0], ["Zr", "1b", 0.0674, 0.5, 0.6246], ["Ti", "1a", 0.5107, 0, 0.1445], ["Rh", "1a", 0.3829, 0, 0.7617], ["Rh", "1a", 0.9058, 0, 0.3704], ["Rh", "1b", 0.1929, 0.5, 0.2548], ["Rh", "1b", 0.7049, 0.5, 0.8837], ["As", "1a", 0.3042, 0, 0.4372], ["As", "1a", 0.7552, 0, 0.6773], ["As", "1b", 0.3145, 0.5, 0.9446], ["As", "1b", 0.7746, 0.5, 0.2171]], "relaxed_in": "r²SCAN", "starting_structure": "a calculated one from the Open Quantum Materials Database"}, "values": {"sites": {"Zr1": {"Vzz_1e21_V_per_m2": -4.48, "asymmetry": 0.13, "isotope": "91Zr", "quadrupole_coupling_size_MHz": 19.0, "highest_NQR_line_MHz": 5.7}, "Zr2": {"Vzz_1e21_V_per_m2": -6.27, "asymmetry": 0.85, "isotope": "91Zr", "quadrupole_coupling_size_MHz": 26.7, "highest_NQR_line_MHz": 7.23}, "Ti": {"Vzz_1e21_V_per_m2": -2.27, "asymmetry": 0.37, "isotope": "49Ti", "quadrupole_coupling_size_MHz": 13.6, "highest_NQR_line_MHz": 2.87}, "Rh1": {"Vzz_1e21_V_per_m2": 3.65, "asymmetry": 0.99}, "Rh2": {"Vzz_1e21_V_per_m2": 4.89, "asymmetry": 0.37}, "Rh3": {"Vzz_1e21_V_per_m2": 3.96, "asymmetry": 0.35}, "Rh4": {"Vzz_1e21_V_per_m2": 1.54, "asymmetry": 0.4}, "As1": {"Vzz_1e21_V_per_m2": -11.0, "asymmetry": 0.6, "Vzz_axis": "towards a neighbouring Ti", "isotope": "75As", "quadrupole_coupling_size_MHz": 83.1, "highest_NQR_line_MHz": 43.9}, "As2": {"Vzz_1e21_V_per_m2": -4.27, "asymmetry": 0.27, "Vzz_axis": "at 27° to its shortest bond (to Rh)", "isotope": "75As", "quadrupole_coupling_size_MHz": 32.1, "highest_NQR_line_MHz": 16.2}, "As3": {"Vzz_1e21_V_per_m2": 1.9, "asymmetry": 0.31, "Vzz_axis": "along b", "isotope": "75As", "quadrupole_coupling_size_MHz": 14.3, "highest_NQR_line_MHz": 7.25}, "As4": {"Vzz_1e21_V_per_m2": -8.59, "asymmetry": 0.64, "Vzz_axis": "along b", "isotope": "75As", "quadrupole_coupling_size_MHz": 64.6, "highest_NQR_line_MHz": 34.4}}}, "ground_state": {"method": "r²SCAN", "program": "dft", "energy_above_hull_meV_per_atom": 95, "magnetic_order": "none"}, "notes_on_the_results": {"notes": ["By Löwdin's projections, As1's p orbital along the axis of Vzz holds 1.30 electrons, and the two across it 1.17 each on average; As2's p orbital along the axis of Vzz holds 1.25 electrons, and the two across it 1.20 each on average; As4's p orbital along the axis of Vzz holds 1.29 electrons, and the two across it 1.21 each on average. These counts move charge from anions to cations, so they compare only between sites with like neighbours, and to about 0.03 electron. In our tests an imbalance of under 0.2 electron followed the gradient poorly.", "At Zr1, Zr2, Ti, Rh1, Rh2, Rh3 and Rh4, a coarser mesh of k-points may change the gradient by up to a quarter, or by 0.04 × 10²¹ V/m² where it is small.", "Where the asymmetry is near 1, Vzz's sign and axis say little."]}, "run_times": {"this_property": ["r²SCAN single point with electric field gradients, 2 runs (11 atoms): 24 s (924 k-points) and 30 s (480 k-points) on 16 vCPUs.", "r²SCAN single point (11 atoms, 480 k-points): 52 s on 16 vCPUs (Intel Xeon).", "Together these used 28 vCPU-minutes."]}}